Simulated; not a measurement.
{"formula": "Ga4As3P", "space_group": "P-43m", "property": "piezoelectric response", "method": {"name": "r²SCAN, from the Berry phases and stresses of strained cells, the Born charges and the vibrations at Γ, at 0 K", "program": "dft", "known_error": "In our tests of r²SCAN on three crystals like wurtzite, d₃₃ was 2 to 20% from the measured one, and a soft crystal's coefficients, or those whose electrons' and atoms' parts largely cancel, can be much further off."}, "notes": ["The coefficients are the independent ones of one domain, in Voigt's notation, with x along a and y in the plane of a and b. e is for a held strain, and d for a free crystal.", "The remaining notes are on the crystal's structure and ground state.", "The gap in r²SCAN is typically 20 to 30% too narrow, by our tests."], "caution": "Some of these results are doubtful; see the notes after them.", "structure": {"cell": {"a": 5.611}, "sites": [["Ga", "4e", 0.2457, 0.2457, 0.2457], ["As", "3c", 0, 0.5, 0.5], ["P", "1a", 0, 0, 0]], "relaxed_in": "r²SCAN", "starting_structure": "an ordered model of a disordered alloy, made by putting other elements into a structure from the Materials Project or the Crystallography Open Database and relaxing it with the learned potential PET-OMat"}, "values": {"largest_longitudinal_e_C_per_m2": 0.25, "largest_longitudinal_d_pC_per_N": 2.0, "largest_shear_d_pC_per_N": 3.5, "size_of_hydrostatic_d_pC_per_N": 0.0, "largest_longitudinal_g_mV_m_per_N": 17.4, "largest_thickness_coupling_k2_percent": 0.3, "largest_shear_thickness_coupling_k2_percent": 0.7, "largest_clamped_film_e31f_C_per_m2": 0.22, "largest_harvesting_figure_GPa": 0.4, "e_C_per_m2": {"e14": 0.22}, "d_pC_per_N": {"d14": 3.5}, "elastic_constants_GPa": {"C11": 123, "C12": 52.8, "C44": 63.3}}, "ground_state": {"method": "r²SCAN", "program": "dft", "energy_above_hull_meV_per_atom": 5, "magnetic_order": "none"}, "notes_on_the_results": {"notes": ["The longitudinal e is largest in size along [111], at +0.25 C/m². Of that, +0.91 comes from the electrons with the atoms held, and −0.66 from the atoms' shifts, to which the vibration at 264 cm⁻¹ (51% As and 48% Ga, by kinetic energy) gives −0.43.", "A plate's most nearly longitudinal thickness vibration has a coupling k² of up to 0.3%, with the plate's normal along [111]. Along it, the static permittivity with the cell held is 12.9, and the stiffness against stretching is 161 GPa. A shear thickness vibration's k² is up to 0.7%, with the normal along [110]. Its motion is along (x, y, z) = (0.00, 0.00, 1.00), with an e of 0.22 C/m² in size and a stiffness at zero field of 63.3 GPa. The static permittivity along that normal is 12.9.", "In a film that its substrate holds in the plane, the transverse coefficient e₃₁,f, which is the charge on its faces for a stretch in the plane, is up to 0.22 C/m² in size, with the film's normal along [001]. With that normal, e₃₁,f is −0.22 C/m² for a stretch along (x, y, z) = (0.71, −0.71, 0.00), against +0.22 for one across that. Of the −0.22, −0.79 comes from the electrons with the atoms held, and +0.57 from the atoms' shifts, to which the vibration at 264 cm⁻¹ (51% As and 48% Ga, by kinetic energy) gives +0.38. The harvesting figure e₃₁,f²/ε is up to 0.4 GPa, with the normal along [001], where the film's relative permittivity is 12.9.", "In size, the largest longitudinal d is 2.0 pC/N, along [111]. The largest voltage coefficient g of a plate with electrodes on its faces, which is d over the free crystal's permittivity, both along its normal, is 17.4 mV m/N, along [111]. The largest shear coefficient of any cut is 3.5 pC/N in size, with the field along [001], and the shear in the plane normal to the field. The crystal isn't polar, so an equal pressure on all sides gives no polarisation.", "The electrons' and the atoms' parts largely cancel, so e and the figures that follow from it are rough."]}, "run_times": {"this_property": ["r²SCAN DFPT Γ-point phonons, permittivity and Born charges with their ground state (8 atoms, 128 k-points, 432-point k-mesh for the density and further k-points of its own for the field's response): 66 s on 16 vCPUs (AMD EPYC).", "r²SCAN single point with Berry-phase polarisation, 3 runs (8 atoms, 6×6×6 k-mesh): 20 to 46 s each on 4 vCPUs (AMD EPYC), summing to 1.8 min.", "Together these used 25 vCPU-minutes."]}}